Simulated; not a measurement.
{"formula": "Sc6TeO12", "space_group": "R-3", "property": "spin–orbit splittings at the band edges", "method": {"name": "r²SCAN with spin–orbit coupling", "program": "dft", "known_error": "In our tests on 11 semiconductors with no atom heavier than tellurium, r²SCAN's split-off energies were typically 5% under the measured ones (in Carrier and Wei, arXiv:cond-mat/0403409), while its gaps are usually too narrow, and its spin splittings have had only one test against measurement (Sakano et al., arXiv:1205.3005)."}, "notes": ["The bands, and so the gap, were made self-consistent with spin–orbit coupling, with no atom moved.", "The crystal has an inversion, which with time reversal keeps every level twofold, so no band's spins are split.", "The remaining notes are on the crystal's structure and ground state.", "The gap in r²SCAN is typically 20 to 30% too narrow, by our tests."], "structure": {"cell": {"a": 9.253, "c": 8.736}, "sites": [["Sc", "18f", 0.0341, 0.249, 0.64], ["Te", "3a", 0, 0, 0], ["O", "18f", 0.0252, 0.2182, 0.3959], ["O", "18f", 0.0286, 0.1881, 0.8821]], "relaxed_in": "r²SCAN", "starting_structure": "a calculated one from the Materials Cloud three-dimensional crystals database, as copied in the data set Massive Atomic Diversity"}, "values": {"r²SCAN_gap_without_the_coupling_eV": 4.31, "r²SCAN_gap_with_the_coupling_eV": 4.32, "valence_top_at": "Γ", "conduction_bottom_at": "Γ", "valence_spin_splitting_meV": 0, "valence_spin_splitting_coefficient_α_eV_Å": 0, "conduction_spin_splitting_meV": 0, "conduction_spin_splitting_coefficient_α_eV_Å": 0}, "ground_state": {"method": "r²SCAN", "program": "dft", "energy_above_hull_meV_per_atom": 0, "magnetic_order": "none"}, "notes_on_the_results": {"notes": ["Without the coupling, the valence edge at Γ has three levels within 239 meV. With it, the second pair of levels there lies 229 meV lower than the first, and the third 252 meV lower. The closest fit to one threefold level has a split-off energy of 32 meV. That doesn't count as a value, since unrelated levels can fit so small an energy by chance.", "Without the coupling, the conduction edge isn't a threefold level that lies clear of the other bands, so it gets no split-off energy."]}, "run_times": {"this_property": ["r²SCAN+SOC single point with band energies (19 atoms, 54 k-points, with a search for the band edges): 2.8 min on 16 vCPUs (AMD EPYC)."]}}